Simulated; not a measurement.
{"formula": "CsVS3", "space_group": "P-1", "property": "Bader charges", "method": {"name": "r²SCAN+rVV10, with Bader's analysis of the density", "program": "our DFT code", "known_error": "In our tests on over 100 crystals, our DFT code's and VASP's mean charges of an element differed by 0.01 e in the median, and by about 0.3 e at most, in perchlorates, where our DFT code's match a calculation with all the electrons."}, "notes": ["Sites are numbered by element in the order of the structure's list, and are given only where an element's atoms differ by 0.05 e or more.", "A Bader charge is not an oxidation state: in a salt it's usually smaller, and in an alloy it also counts how the atoms share the space.", "Our own script averages the atoms' charges, and gives any maximum of the density on a bond between two like atoms of a non-metal or metalloid to those atoms.", "The remaining notes are on the crystal's structure and ground state.", "Without a U, the gap in r²SCAN+rVV10 of a compound with moments on an open d shell can be several times too narrow.", "r²SCAN+rVV10 can choose the wrong magnetic order, or give one to a crystal that really has none."], "caution": "The crystal's structure or ground state is in some doubt; see the notes after the results.", "structure": {"cell": {"a": 5.951, "b": 7.106, "c": 7.898, "alpha": 119.55, "beta": 92.06, "gamma": 108.02}, "sites": [["Cs", "2i", 0.2911, 0.294, 0.1401], ["V", "2i", 0.2237, 0.937, 0.5038], ["S", "2i", 0.1624, 0.6516, 0.5833], ["S", "2i", 0.1658, 0.2654, 0.6911], ["S", "2i", 0.4012, 0.905, 0.2566]], "relaxed_in": "r²SCAN+rVV10", "starting_structure": "a calculated one from the Alexandria database"}, "values": {"mean_charges_e": {"Cs": 0.83, "V": 1.57, "S": -0.8}, "charges_of_unlike_sites_e": {"S1": -0.56, "S2": -0.91, "S3": -0.93}, "mean_basin_volumes_Å3": {"Cs": 36.8, "V": 9.6, "S": 29.3}}, "ground_state": {"method": "r²SCAN+rVV10", "program": "our DFT code", "energy_above_hull_meV_per_atom": 13, "magnetic_order": "antiferromagnetic"}, "notes_on_the_results": {"notes": ["The remaining notes are on the crystal's structure and ground state.", "The crystal's relaxation moved far from the starting structure."]}, "run_times": {"this_property": ["Our DFT code, r²SCAN+rVV10 single point with Bader charges (20 atoms, 90 k-points, spin-polarised): 70 s on 16 vCPUs (Intel Xeon)."]}}